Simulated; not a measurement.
{"formula": "HfZrRh", "space_group": "Cmcm", "property": "orbital make-up of the electronic states", "method": {"name": "r²SCAN, with Löwdin's projections of the states", "program": "our DFT code", "known_error": "In our tests on 61 crystals, our DFT code and VASP agreed within 0.05 eV on a centre and 1 point on a share nine times in ten, but another choice of orbitals often changes a share by 10 to 60% of itself, and typically moves a centre by 0.1 eV, or by 0.3 for an early metal's d and 0.7 for a metal's p."}, "notes": ["Our DFT code projects the states on free atoms' orbitals, made orthogonal by Löwdin's method, and our own script averages over energy, so counts and shares are approximate.", "A shell's centre is the mean energy of the middle 80% of its filled states, over all its element's atoms, and its marks are the means around their 10% and 90% points. Its count includes its share of the bonds, so a formally empty shell has one too.", "Energies are from the Fermi level, and states are counted down to −12 eV, or −17 for Hf 5d and Zr 4d. A shell may have gaps between its marks, so its centre is a mean and needn't be a level. Weight in a distant band can pull a mark far out, and the centre too.", "Densities of states are of both spins, and are converged to about 5%, except beside narrow peaks and in dips. Those at the Fermi level are averaged over about 0.1 eV, so beside a steep edge they take in its tail.", "The rest of the states lies in shells that aren't named, such as most elements' outer s, or in no orbital, as between the atoms. Most metals' empty p shells aren't projected on, so their neighbours' counts and shares take in part of that weight.", "These states are calculated without spin–orbit coupling, which would split Hf 5d."], "caution": "The crystal's structure or ground state is in some doubt; see the notes after the results.", "values": {"filled_shells": {"Hf 5d": {"electrons_per_atom": 2.9, "centre_eV": -1.95, "lower_mark_eV": -4.0, "upper_mark_eV": -0.4}, "Zr 4d": {"electrons_per_atom": 3.1, "centre_eV": -1.9, "lower_mark_eV": -4.1, "upper_mark_eV": -0.4}, "Rh 4d": {"electrons_per_atom": 8.3, "centre_eV": -3.1, "lower_mark_eV": -4.2, "upper_mark_eV": -1.5}}, "states_at_the_fermi_level_per_eV_per_atom": 0.69, "mean_states_per_eV_per_atom_in_ranges_from_the_fermi_level": {"−1.5 to 0 eV": 0.94, "−0.3 to 0 eV": 0.68, "0 to 0.3 eV": 0.7, "0 to 1.5 eV": 0.77}, "shares_at_the_fermi_level_percent": {"Rh 4d": 29, "Hf 5d": 28, "Zr 4d": 27, "the rest": 16}, "states_at_the_fermi_level_per_eV_per_atom_of_its_element": {"Hf 5d": 0.58, "Zr 4d": 0.55, "Rh 4d": 0.59}}, "structure": {"cell": {"a": 4.626, "b": 10.587, "c": 4.633}, "sites": [["Hf", "4c", 0, 0.0963, 0.25], ["Zr", "4c", 0, 0.406, 0.25], ["Rh", "4c", 0, 0.7484, 0.25]], "relaxed_in": "r²SCAN", "starting_structure": "a calculated one from the Alexandria database"}, "ground_state": {"method": "r²SCAN", "program": "our DFT code", "energy_above_hull_meV_per_atom": 15, "magnetic_order": "none"}, "notes_on_the_results": {"notes": ["Within 1.5 eV of the Fermi level the density of states, per eV and atom and averaged over about 0.1 eV, is highest (1.82) at −0.75 eV. It stays above half of that from −0.93 to −0.38 eV. Within 1.5 eV of the Fermi level it is lowest (0.45) at +0.55 eV.", "The remaining notes are on the crystal's structure and ground state.", "Another structure of this formula, one built by analogy with a form of HfZrIr, in space group Pnma, lies 10 meV per atom below the crystal."]}, "run_times": {"this_property": ["Our DFT code, r²SCAN single point with density of states (6 atoms, 648 k-points, 3,584-point k-mesh for the density of states): 23 s on 16 vCPUs (AMD EPYC)."]}}